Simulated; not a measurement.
{"conductor": "Cu (fcc)", "boundary": "Σ17 (410)[001] symmetric tilt boundary", "disorientation_deg": 28.1, "guest": "Al", "series": ["The resistance that guests add to the Σ17 (410)[001] symmetric tilt boundary of Cu (fcc)", "The resistance that Al adds to conductors' grain boundaries"], "method": "Landauer transmission at zero bias between two semi-infinite perfect crystals, from plane-wave PAW DFT in our DFT code, in r²SCAN, PBEsol and LAK (the meta-GGA of Lebeda, Aschebrock and Kümmel), all on one structure. The junction's potential comes from a slab of 111 atoms, with about 15 Å or more of each crystal, k-points that span 38 Å or more, a Gaussian smearing of 0.1 eV and no search for lower electronic states. Each crystal's potential comes from a bulk run of its own. The plane waves fade out smoothly around 450 eV in r²SCAN, 360 eV in PBEsol and 570 eV in LAK. The conductance per area, G, is averaged over the electrons' energies at 300 K, with the atoms at rest, and is summed over 1,694 inequivalent k-points in r²SCAN, which the program refined. With G₁ and G₂ the perfect crystals' ballistic conductances, the specific resistance is 1/G − (1/G₁ + 1/G₂)/2, a formula that takes the arriving electrons' directions to be randomised. 1 fΩ m² is 10⁻¹⁵ Ω m². Those sizes and methods are of the cell with 3.79 guests per nm². The clean boundary has the same cutoffs, in its own repeat.", "structure_found_by": "The clean boundary is flat, ordered and at 0 K. 1,750 trials on interatomic potentials, ranked by the learned potential PET-MAD, proposed its forms. r²SCAN relaxed the best in a periodic bicrystal, whose boundaries are about 12 Å apart, and this is the lowest that ended soundly, or the simplest that ties with it. It was then set between two perfect crystals at r²SCAN's lattice, which were held at the offset of that bicrystal's grains, and r²SCAN relaxed the 18 Å between them again, in a slab with about 7 Å or more of each. At 1.26 guests per nm², a learned potential proposed the guest's sites, r²SCAN relaxed 8 of them, and the lowest sound one was taken. Each denser cell starts from that site in a smaller repeat, with no new search, so it needn't be the lowest form at its coverage, and whether it would form wasn't calculated. Every cell was relaxed as a bicrystal with guests at one of its two boundaries, whose grains could part and slide, and then between perfect crystals as the clean one was. The guests are an ordered array, and not a random one. The dilute guest had no moment over 0.1 μB, so no cell has spin.", "tests": "On 15 ordered grain boundaries in 11 conductors, 25 Å of each crystal in the slab changed the resistance by at most 0.5%. Relaxing a region about 10 Å thicker around each of those boundaries changed its resistance by at most 2%. As a second code, SIESTA with TBtrans repeated 200 of our smaller ordered boundaries in PBEsol, on the same structures and by the same formula. Of those, 95 had a guest, and 183 were drawn at random. It gave no result on 2 more. Our DFT code's whole resistance differed from SIESTA's by a median 1.3%, and by at most 20%. In seven null tests, in which the guest was the host's own atom in a shaken supercell, the resistance came within 1.5% of the clean boundary's, and our margin for a real change is twice that. Without the refined run, what the guests add in the main method moved by a median 0.2% of the clean boundary's resistance, and by at most 3%, in 51 cells of 19 cases. A null test at copper's coherent twin was then 3.6% off, so without that run the margin is 7% at a boundary that reflects under a tenth.", "lab_check": "We found no usable measurement of what a known amount of an impurity adds to a boundary's resistance. On elemental metals' clean boundaries this method missed its lab check, as in earlier studies, since real polycrystals resisted up to several times as much.", "the_dilute_site": {"about": "In r²SCAN, PBEsol and RPBE, on r²SCAN's structures, scaled to each method's lattice, at a fixed length and at 0 K. A negative energy favours the boundary over the guest's lowest site in the bulk. In 20 tests, twice the area moved such an energy by about 0.04 eV on average (3 to 6% of the mean size), and by 0.2 eV at most. The lab check above isn't of these energies.", "sort": "in place of Cu", "distance_from_the_boundary's_plane_A": 0.01, "segregation_energy_eV": {"r²SCAN": -0.16, "PBEsol": -0.23, "RPBE": -0.06}}, "by_coverage": [{"guests_per_nm2": 1.26, "guests'_spacing_along_their_rows_and_between_those_A": [9.1, 8.7], "doubts": ["Some of these results are doubtful; see the notes after them."], "results": {"r²SCAN": {"specific_resistance_fOhm_m2": 0.123, "conductance_per_fOhm_m2": 0.9962, "perfect_crystal's_ballistic_conductance_per_fOhm_m2": 1.14, "percent_of_channels_reflected": 12.3, "program's_estimate_of_the_k_sum's_error_in_the_conductance_percent": 0.5}, "PBEsol": {"specific_resistance_fOhm_m2": 0.12, "conductance_per_fOhm_m2": 1.002, "perfect_crystal's_ballistic_conductance_per_fOhm_m2": 1.14, "percent_of_channels_reflected": 12.0, "program's_estimate_of_the_k_sum's_error_in_the_conductance_percent": 0.4}, "LAK": {"specific_resistance_fOhm_m2": 0.131, "conductance_per_fOhm_m2": 0.9858, "perfect_crystal's_ballistic_conductance_per_fOhm_m2": 1.13, "percent_of_channels_reflected": 13.0, "program's_estimate_of_the_k_sum's_error_in_the_conductance_percent": 0.5}}, "clean_boundary's_specific_resistance_fOhm_m2": {"r²SCAN": 0.129, "PBEsol": 0.128, "LAK": 0.133}, "added_resistance_fOhm_m2": {"r²SCAN": -0.006, "PBEsol": -0.008, "LAK": -0.002}, "added_as_percent_of_the_clean": {"r²SCAN": -4, "PBEsol": -6, "LAK": -1}, "agreement": "The change is within our margin of 3% in some of the methods.", "in_r²SCAN": {"guest's_neighbours_within_1.25_times_its_shortest_bonds_A": {"Cu": [2.6, 2.6, 2.65, 2.65, 2.66, 2.66, 2.87, 2.87, 2.91, 2.91, 2.91, 2.91, 2.97, 2.97]}, "widening_over_the_clean_boundary_A": 0.03, "grains'_slide_from_the_start_A": 0.0, "largest_change_in_a_distance_under_3.5_A_from_the_start_A": 0.03, "guest's_Bader_charge_e": 1.32}, "notes_on_the_results": {"doubts": ["In r²SCAN and PBEsol and LAK this cell or the clean one lacks the second, refined self-consistent run, so their difference is less sure."]}}, {"guests_per_nm2": 3.79, "guests'_spacing_along_their_rows_and_between_those_A": [3.6, 7.4], "doubts": ["Some of these results are doubtful; see the notes after them."], "results": {"r²SCAN": {"specific_resistance_fOhm_m2": 0.169, "conductance_per_fOhm_m2": 0.9527, "perfect_crystal's_ballistic_conductance_per_fOhm_m2": 1.14, "percent_of_channels_reflected": 16.1, "program's_estimate_of_the_k_sum's_error_in_the_conductance_percent": 0.4}, "PBEsol": {"specific_resistance_fOhm_m2": 0.158, "conductance_per_fOhm_m2": 0.9648, "perfect_crystal's_ballistic_conductance_per_fOhm_m2": 1.14, "percent_of_channels_reflected": 15.3, "program's_estimate_of_the_k_sum's_error_in_the_conductance_percent": 0.4}, "LAK": {"specific_resistance_fOhm_m2": 0.187, "conductance_per_fOhm_m2": 0.9352, "perfect_crystal's_ballistic_conductance_per_fOhm_m2": 1.13, "percent_of_channels_reflected": 17.5, "program's_estimate_of_the_k_sum's_error_in_the_conductance_percent": 0.4}}, "clean_boundary's_specific_resistance_fOhm_m2": {"r²SCAN": 0.129, "PBEsol": 0.128, "LAK": 0.133}, "added_resistance_fOhm_m2": {"r²SCAN": 0.04, "PBEsol": 0.03, "LAK": 0.054}, "added_as_percent_of_the_clean": {"r²SCAN": 31, "PBEsol": 24, "LAK": 40}, "agreement": "All 3 methods with a value have it raise the resistance, by 24% to 40%.", "in_r²SCAN": {"guest's_neighbours_within_1.25_times_its_shortest_bonds_A": {"Cu": [2.6, 2.6, 2.66, 2.66, 2.66, 2.66, 2.87, 2.88, 2.91, 2.91, 2.91, 2.91, 3.0, 3.0]}, "widening_over_the_clean_boundary_A": 0.04, "grains'_slide_from_the_start_A": 0.01, "largest_change_in_a_distance_under_3.5_A_from_the_start_A": 0.06, "guest's_Bader_charge_e": 1.34}, "notes_on_the_results": {"doubts": ["In r²SCAN and PBEsol and LAK this cell or the clean one lacks the second, refined self-consistent run, so their difference is less sure."]}}], "the_boundary": {"about": "In r²SCAN, for the clean boundary in the periodic bicrystal. A bond joins atoms within 3.05 Å. An atom is disturbed if its neighbours lie, as a root mean square, over a tenth of the shortest bond from their places in either grain.", "lattice_constants_A": [3.576, 3.576, 3.576], "energy_J_m2": 0.984, "excess_volume_A3_per_A2": 0.25, "repeat's_area_A2": 26.4, "the_boundary's_plane_is": "a mirror", "disturbed_atoms_per_nm2": 26.6, "net_bonds_missing_per_nm2": 11.4, "shortest_distances_A": {"bicrystal": {"Cu–Cu": 2.31}, "bulk": {"Cu–Cu": 2.53}}}, "structure_at_3.79_guests_per_nm2": {"guest's_place_among_the_atoms_between_counted_from_0": 21, "repeat_in_the_plane_A": [[3.5757, 0.0, 0.0], [-1.7878, 7.3714, 0.0]], "lower_crystal": {"fills_the_heights_below_A": 2.962, "vectors_A": [[-3.5757, 0.0, 0.0], [-1.7878, -7.3714, 0.0], [-1.7878, -1.7344, 0.4336]], "atoms_A": [["Cu", 0.003, 4.553, 5.78]]}, "atoms_between_A": [["Cu", 0.003, 0.216, 3.185], ["Cu", 0.003, 5.855, 3.613], ["Cu", 1.791, 4.123, 4.045], ["Cu", 0.003, 2.389, 4.474], ["Cu", 1.791, 0.651, 4.917], ["Cu", 1.791, 6.285, 5.356], ["Cu", 0.003, 4.555, 5.784], ["Cu", 1.791, 2.822, 6.206], ["Cu", 0.003, 1.092, 6.64], ["Cu", 0.003, 6.721, 7.085], ["Cu", 1.791, 4.969, 7.535], ["Cu", 0.003, 3.249, 7.949], ["Cu", 1.791, 1.55, 8.38], ["Cu", 1.791, 7.176, 8.78], ["Cu", 0.003, 5.369, 9.239], ["Cu", 1.791, 3.665, 9.787], ["Cu", 0.003, 2.043, 10.147], ["Cu", 1.791, 0.209, 10.462], ["Cu", 1.791, 5.811, 10.844], ["Cu", 1.791, 2.349, 12.012], ["Cu", 0.003, 0.567, 12.012], ["Al", 0.003, 4.233, 12.014], ["Cu", 1.791, 5.812, 13.181], ["Cu", 1.791, 0.21, 13.562], ["Cu", 0.003, 2.044, 13.877], ["Cu", 1.79, 3.666, 14.238], ["Cu", 0.003, 5.371, 14.785], ["Cu", 1.791, 7.178, 15.245], ["Cu", 1.79, 1.552, 15.644], ["Cu", 0.003, 3.25, 16.075], ["Cu", 1.79, 4.97, 16.489], ["Cu", 0.003, 6.722, 16.939], ["Cu", 0.003, 1.094, 17.385], ["Cu", 1.79, 2.823, 17.818], ["Cu", 0.003, 4.556, 18.24], ["Cu", 1.79, 6.286, 18.668], ["Cu", 1.79, 0.653, 19.107], ["Cu", 0.002, 2.391, 19.55], ["Cu", 1.79, 4.124, 19.979], ["Cu", 0.002, 5.857, 20.411], ["Cu", 0.002, 0.218, 20.839]], "upper_crystal": {"fills_the_heights_above_A": 21.062, "vectors_A": [[3.5757, 0.0, 0.0], [1.7878, 7.3714, 0.0], [1.7878, 1.7344, 0.4336]], "atoms_A": [["Cu", 0.002, 4.554, 18.244]]}}, "run_times": ["r²SCAN relaxation between two leads, in our DFT code (73 atoms): 11 s on one H200.", "r²SCAN relaxation of a bicrystal and its third vector, in our DFT code, 2 runs (162 atoms): 42 to 275 s each on 32 vCPUs (AMD EPYC, AMD EPYC 9755).", "r²SCAN relaxation between two leads, in our DFT code, 2 runs (73 to 219 atoms): 141 to 441 s each on 32 vCPUs (Intel Xeon).", "r²SCAN transmission in our DFT code, 3 runs (111 to 333 atoms): 91 to 719 s each on one H100.", "PBEsol transmission in our DFT code, 3 runs (111 to 333 atoms): 68 to 614 s each on one H100.", "LAK transmission in our DFT code, 3 runs (111 to 333 atoms): 75 to 851 s each on one H100.", "r²SCAN relaxation of a bicrystal and its third vector, in our DFT code, 2 runs (54 atoms): 29 to 68 s each on 16 vCPUs (Intel Xeon 6975P-C)."]}